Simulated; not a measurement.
{"formula": "MgSb2F12", "space_group": "C2", "property": "large polarons", "method": {"name": "r²SCAN+rVV10, by Fröhlich's model and Feynman's solution of it, from the band masses, the Born charges and the vibrations at Γ, with the response to a field in r²SCAN", "program": "dft", "known_error": "In our tests on six simple semiconductors and halides, the electrons' coupling lay within 20% of the value that follows from measurements in five (listed by Devreese, arXiv:cond-mat/0004497) and was half of it in CuCl (whose measured phonon we took from memory), and holes, edges of d or f bands and compounds of Pb, Bi or Po weren't tested."}, "notes": ["Spin–orbit coupling is left out. Where an edge is made of the levels of Sb, other than s levels, it can change that carrier's mass severalfold, and the other values change with the mass.", "Masses are in electron masses, at the polar phonons' energy from each band edge, and α is the Fröhlich coupling. The model leaves out short-range forces, which can trap a carrier whatever its α.", "Here k is in the reciprocal vectors of the cell that is given.", "The remaining notes are on the crystal's structure and ground state.", "The gap of a halide in r²SCAN+rVV10 is typically 25 to 35% too narrow, by our tests."], "caution": "The crystal's structure or ground state is in some doubt; see the notes after the results.", "structure": {"cell": {"a": 4.894, "b": 8.456, "c": 9.285, "beta": 100.61}, "sites": [["Mg", "2a", 0, 0, 0], ["Sb", "4c", 0.0932, 0.6668, 0.2653], ["F", "4c", 0.0931, 0.8254, 0.8723], ["F", "4c", 0.1255, 0.5188, 0.872], ["F", "4c", 0.1487, 0.1558, 0.8724], ["F", "4c", 0.1986, 0.6712, 0.6326], ["F", "4c", 0.202, 0.3289, 0.6339], ["F", "4c", 0.2149, 0.0009, 0.6329]], "relaxed_in": "r²SCAN+rVV10", "starting_structure": "a guess, made by putting other elements into another crystal's structure, and relaxing or resizing it with learned potentials"}, "values": {"electron_frohlich_coupling": 3.57, "electron_polaron_binding_meV": 192, "electron_polaron_mass_m_e": 1.7, "hole_frohlich_coupling": null, "hole_polaron_binding_meV": null, "hole_polaron_mass_m_e": null, "mean_longitudinal_polar_phonon_meV": 51}, "ground_state": {"method": "r²SCAN+rVV10", "program": "dft", "energy_above_hull_meV_per_atom": 9, "magnetic_order": "none"}, "notes_on_the_results": {"notes": ["ε∞ is 2.12 and ε₀ is 4.44, and 1/ε∞ − 1/ε₀, as a mean over directions, is 0.245. The longitudinal polar modes that screen most lie between 34 and 90 meV.", "Electrons, at Γ: the conductivity mass is 0.75, and α uses ⟨√m⟩² = 0.75. Summed over the polar modes, α is 3.57, and with a mean phonon of 51 meV the length √(ħ/2mω) is 9.9 Å. The polaron is bound by 192 meV, and its mass is 1.7.", "Holes, at a point near k = (0.29, 1, −0.23): the conductivity mass is 8.1, and α uses ⟨√m⟩² = 9.8. Summed over the polar modes, α is 12.91, and with a mean phonon of 51 meV the length √(ħ/2mω) is 2.7 Å. The polaron is bound by 1050 meV, and its mass is 7400. With the band's anisotropy, the coupling is taken to add to the polaron's mass as α = 15.48 would in a round band. By direction and band, the masses run from about 5.1 to 47 or more, so one mass stands for them only roughly. The polaron's binding and mass are unsure, since so strongly coupled a carrier may well trap itself and hop, which a large polaron's model doesn't describe. None of these numbers for the holes counts as a value, since in r²SCAN+rVV10 another valley at Γ, or a flat stretch of the band, lies within 0.05 eV of their edge, and the model leaves that out.", "The remaining notes are on the crystal's structure and ground state.", "The crystal's relaxation began in space group P1 with 15 atoms in the primitive cell, and ended within 0.03 Å of the higher symmetry of space group C2.", "The crystal lies 9 meV per atom above another structure of this formula, one built by analogy with a form of MnSb₂F₁₂, in space group P-1."]}, "run_times": {"this_property": ["r²SCAN+rVV10 finite-difference Γ-point phonons with their ground state (15 atoms, 60 k-points): 5.3 min on 16 vCPUs (Intel Xeon).", "r²SCAN DFPT permittivity and Born charges with their ground state (15 atoms, 60 k-points, further k-points of its own for the field's response): 9 s on 16 vCPUs (AMD EPYC).", "r²SCAN+rVV10 single point with band energies, 2 runs (15 atoms, 60 k-points): 40 s (bands at 393 k-points) and 41 s (bands at 189 k-points) on 16 vCPUs (Intel Xeon).", "r²SCAN+rVV10 single point with band energies, 3 runs (15 atoms, 60 k-points): from 16 s (bands at 1 k-point) to 23 s (bands at 7 k-points) on 4 vCPUs (Intel Xeon), summing to 60 s.", "Together these used 1.9 vCPU-hours."]}}